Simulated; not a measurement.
{"formula": "Y7Ir2Bi2", "space_group": "Imm2", "property": "magnetic ground state among collinear orders", "method": {"name": "r²SCAN", "program": "dft", "known_error": "On metals with no moment on V to Ni or in an f shell in our tests, it told rightly whether a magnet has a net moment or is an antiferromagnet in 4 of 7, gave moments to 7 of 18 that have no magnetic order, and made weak magnets' moments several times too large. Its competing phases and elements may have used any of our builds. Put on one zero, their energies agreed within 0.13 meV per atom in nine of ten, but about one magnetic run in fifty ended in another state."}, "notes": ["The moments are spins alone, and a site's is that within a sphere whose radius is about 0.4 of its atom's shortest bond.", "A label such as Y1 counts that element's sites, in the structure's order.", "The values with spin–orbit coupling rest on a further run, with no atom moved and the spins started along c. All the others leave it out.", "The polarisation is averaged over about 0.1 eV.", "r²SCAN can give a metal moments that are too large, or that the real one lacks, and can choose the wrong order."], "caution": "Some of these results are doubtful; see the notes after them.", "values": {"magnetic_order": "ferromagnetic", "kind_of_order_is_decided_in_this_method": true, "net_moment_μB_per_formula_unit": 1.82, "magnetisation_T": 0.07, "site_moments_μB": {"Y1": 0.31, "Y2": 0.05, "Y3": 0.07, "Y4": 0.03}, "spin_polarisation_at_fermi_level_percent": 5, "with_spin_orbit": {"sizes_of_spin_moments_μB": {"Y": {"from": 0.03, "to": 0.3}}, "net_spin_moment_μB_per_formula_unit": 1.8}, "without_it_on_the_same_k_points": {"sizes_of_spin_moments_μB": {"Y": {"from": 0.03, "to": 0.31}}, "net_spin_moment_μB_per_formula_unit": 1.82}, "list_of_orders": [{"order": "parallel spins", "energy_meV_per_magnetic_atom": 0}, {"order": "spins opposed in half of the Y1–Y1 pairs at 9.44 Å and 3/4 at 9.50 Å", "energy_meV_per_magnetic_atom": 8.5}, {"order": "spins opposed in all of the Y1–Y1 pairs at 9.44 Å and half at 9.50 Å", "energy_meV_per_magnetic_atom": 10.1}, {"order": "spins opposed in none of the Y1–Y1 pairs at 9.44 Å and all at 9.50 Å", "energy_meV_per_magnetic_atom": 10.4}]}, "structure": {"cell": {"a": 4.036, "b": 15.979, "c": 9.439}, "sites": [["Y", "2a", 0, 0, 0], ["Y", "4d", 0, 0.1286, 0.411], ["Y", "4d", 0, 0.3125, 0.6212], ["Y", "4d", 0, 0.3532, 0.2611], ["Ir", "4d", 0, 0.2416, 0.9248], ["Bi", "2a", 0, 0, 0.6652], ["Bi", "2b", 0, 0.5, 0.7543]], "relaxed_in": "r²SCAN", "starting_structure": "a calculated one from the Alexandria database"}, "ground_state": {"method": "r²SCAN", "program": "dft", "energy_above_hull_meV_per_atom": 78}, "notes_on_the_results": {"notes": ["By their coarse meshes of k-points, the list's energies can be several meV off.", "This is the lowest state found from seven collinear starts. The list's distances and energies, per magnetic atom, are from rougher runs with fewer k-points, on the structure relaxed from parallel spins. With the full k-points, and relaxed only where that promised a gain, the best other state (spins opposed in none of the pairs at 9.44 Å and all at 9.50 Å) lies 9.7 meV per magnetic atom higher. Most of the moment lies outside the spheres of the atoms that count as magnetic, so these energies aren't couplings between those atoms' spins. The list leaves out the state without moments, which lies at +229. The atoms that count as magnetic here are 1/7 of the Y."]}}